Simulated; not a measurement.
{"material": "amorphous Ta₆₆Bi₂₁Si₁₃ oxide", "family": "optical oxide films and glasses", "design": {"base": "Ta", "second": "Bi", "second_percent": 21, "third": "Si", "third_percent": 13, "fourth": null, "fourth_percent": 0}, "nominal_atomic_percent": {"Bi": 6.51, "O": 68.99, "Si": 4.03, "Ta": 20.47}, "method": "One cell of this glass, which learned potentials quenched from the melt and DFT then relaxed. One cell's values scatter about the glass's. Springs kept the hot anions from pairing. So fast a quench leaves more disorder than a real glass has, and the composition may really crystallise or unmix. VASP then calculated the cells in r²SCAN+rVV10 at one k-point, without spin. A cell counts as relaxed if no force is over 0.15 eV/Å. A learned potential proposes how the ions follow a strain or a field, and directions in which it slides are pinned. That can leave one cell's modulus a fifth too high. The moduli are Voigt's averages, an upper bound. Neighbours are counted within 1.32 times the cation's usual distance to its three nearest anions, and their means are over the cations. The mean bond length averages each kind of bond's median. The formation energy is from the elements' crystals and molecules, whose runs had their own cutoff and k-meshes, with no correction. The electrons' responses are plain r²SCAN's. The spectrum is of independent electrons on a finer mesh, with the empty bands raised by HSE06's shift. Tauc's line is fitted where α is 30,000 to 200,000 per cm, and no gap is given where it ends well below the cells' lowest transitions. The index is at 633 nm, from ε∞ in a finite field, with that spectrum's dispersion.", "check_against_measurements": {"summary": "Against measurements on dense films and bulk glasses of oxides and oxynitrides, this method's mean error, and its root-mean-square error in a change, were: density 1% low and 5% (45 cases); Young's modulus 18% low and 21% (29 cases); index 1% high and 3% (34 cases); dielectric constant κ 3% low and 37% (76 cases); Tauc gap 13% low and 23% (31 cases, and 1 with no value). Over amorphous materials of all sorts, they were 1% high and 2% for 50 bond lengths, and 1% high and 13% for 53 coordination numbers. No formation energy or thermal conductivity was compared.", "properties": {"density": {"bar": "met", "least_change_taken_as_resolved": "12%"}, "Young's modulus": {"bar": "missed, with an error in a change of 21% (23% among films), against a bar of 11% and 64% for predicting no change", "least_change_taken_as_resolved": "26%"}, "refractive index": {"bar": "missed, with an error in a change of 4.1% among films, against a bar of 3.5% and 19% for predicting no change", "least_change_taken_as_resolved": "7%"}, "dielectric constant κ": {"bar": "missed, with an error in a change of 37% (45% among films), against a bar of 15% and 90% for predicting no change", "least_change_taken_as_resolved": "57%"}, "Tauc gap": {"bar": "missed, with an error in a change of 23%, against a bar of 9% and 39% for predicting no change", "least_change_taken_as_resolved": "26%"}, "mean bond length": {"bar": "missed, with an error in a change of 2.7% among films, against a bar of 2% and 22% for predicting no change", "least_change_taken_as_resolved": "4%"}, "mean coordination number": {"bar": "missed, with an error in a change of 13% (15% among films), against a bar of 10% and 69% for predicting no change", "least_change_taken_as_resolved": "17%"}}}, "atoms_in_the_cell": {"Bi": 7, "O": 71, "Si": 4, "Ta": 21}, "density_g_per_cm3": 6.721, "youngs_modulus_gpa": 58.838, "mean_coordination": 5.25, "mean_bond_length_angstrom": 1.99, "formation_energy_ev_per_atom": -2.74, "bulk_modulus_gpa": 42.84, "shear_modulus_gpa": 23.145, "failures": [], "structure_from_the_learned_potential": {"cubic_cell_side_angstrom": 11.809, "positions_angstrom": {"Bi": [[10.406, 0.518, 4.077], [5.385, 7.958, 10.351], [0.395, 5.588, 6.417], [4.768, 0.326, 5.818], [0.287, 5.952, 2.684], [4.027, 7.834, 3.667], [7.707, 5.998, 1.509]], "O": [[10.955, 5.768, 10.864], [8.747, 6.286, 8.45], [10.332, 9.226, 0.753], [4.158, 9.605, 11.382], [8.578, 6.361, 4.414], [6.367, 2.637, 11.255], [4.564, 7.836, 5.818], [4.322, 2.576, 9.645], [4.424, 5.294, 5.078], [0.448, 2.952, 10.856], [0.353, 3.498, 6.165], [4.707, 7.472, 8.21], [8.783, 7.899, 10.627], [3.372, 7.227, 10.675], [4.982, 0.419, 1.169], [8.618, 4.245, 6.144], [8.161, 4.305, 2.723], [5.105, 10.443, 7.159], [0.151, 7.565, 4.818], [6.171, 7.401, 3.586], [2.873, 7.604, 1.295], [9.73, 0.039, 6.078], [2.508, 2.399, 7.806], [10.866, 5.001, 4.07], [9.799, 6.592, 1.267], [5.538, 7.03, 0.501], [10.944, 8.404, 9.609], [0.162, 10.431, 5.056], [1.859, 5.283, 3.969], [7.075, 8.925, 5.667], [1.627, 9.183, 9.71], [3.785, 2.691, 0.351], [9.611, 3.734, 9.313], [4.774, 2.727, 3.227], [9.584, 2.469, 4.251], [4.833, 9.625, 2.616], [9.284, 10.127, 8.282], [1.802, 10.37, 0.421], [7.089, 3.784, 8.908], [5.022, 1.805, 7.215], [0.254, 0.894, 7.374], [10.103, 7.891, 7.055], [4.132, 5.299, 2.291], [2.779, 9.612, 4.378], [2.406, 3.1, 2.464], [6.389, 5.973, 6.916], [4.828, 4.801, 11.138], [0.564, 7.769, 0.026], [0.448, 4.941, 8.504], [0.686, 1.155, 4.647], [2.891, 2.914, 5.211], [6.813, 9.984, 0.464], [11.446, 11.036, 9.712], [4.327, 4.353, 7.747], [2.679, 0.198, 5.932], [9.536, 9.101, 4.579], [8.878, 11.364, 2.341], [3.21, 0.347, 3.282], [11.797, 9.869, 7.539], [8.89, 11.034, 11.233], [1.902, 1.2, 0.965], [9.225, 2.025, 11.339], [0.778, 11.214, 2.619], [8.153, 8.584, 2.335], [2.404, 6.162, 6.802], [2.23, 4.929, 0.225], [9.758, 0.967, 8.972], [11.425, 0.255, 0.397], [7.147, 8.552, 8.391], [0.104, 4.013, 1.617], [8.13, 4.821, 11.536]], "Si": [[1.026, 11.63, 1.085], [4.837, 3.189, 11.027], [4.043, 2.777, 8.076], [0.182, 9.579, 9.154]], "Ta": [[8.673, 10.033, 1.189], [1.491, 3.287, 0.685], [5.116, 10.385, 1.005], [7.753, 5.002, 7.623], [3.778, 1.663, 2.096], [2.187, 8.608, 11.512], [10.43, 7.55, 11.583], [10.559, 11.617, 7.708], [9.178, 4.269, 4.279], [11.014, 8.867, 5.642], [8.023, 3.313, 10.571], [11.293, 4.286, 9.872], [5.784, 8.745, 7.022], [9.065, 8.31, 8.66], [3.883, 6.015, 0.595], [7.846, 8.005, 4.156], [3.412, 4.155, 3.926], [10.15, 0.429, 10.801], [4.233, 6.023, 6.863], [1.804, 11.143, 4.312], [1.402, 2.002, 6.266]]}}, "structure_relaxed_by_dft": {"cubic_cell_side_angstrom": 11.717, "positions_angstrom": {"Bi": [[10.337, 0.474, 3.968], [5.504, 7.373, 10.16], [0.378, 5.499, 6.217], [4.727, 0.595, 5.682], [0.233, 5.841, 2.631], [3.985, 7.779, 3.61], [7.62, 6.096, 1.564]], "O": [[10.932, 5.765, 10.764], [8.591, 6.303, 8.472], [10.232, 9.214, 0.772], [4.351, 9.196, 10.916], [8.529, 6.353, 4.427], [6.362, 2.637, 11.286], [4.604, 7.813, 5.772], [4.296, 2.545, 9.641], [4.358, 5.247, 5.116], [0.443, 2.868, 10.766], [0.34, 3.383, 6.068], [4.535, 7.58, 8.16], [8.693, 7.888, 10.63], [3.312, 6.931, 10.542], [4.825, 0.366, 0.984], [8.491, 4.172, 6.128], [7.883, 4.323, 2.772], [5.082, 10.56, 6.976], [0.071, 7.465, 4.712], [6.14, 7.397, 3.575], [2.86, 7.541, 1.223], [9.589, 0.075, 5.961], [2.458, 2.323, 7.812], [10.694, 4.912, 4.018], [9.88, 6.555, 1.342], [5.469, 6.919, 0.693], [10.815, 8.36, 9.507], [0.158, 10.326, 4.943], [1.742, 5.118, 4.13], [7.081, 8.847, 5.762], [1.629, 9.11, 9.512], [3.805, 2.824, 0.433], [9.481, 3.822, 9.189], [4.803, 2.717, 3.247], [9.397, 2.394, 4.144], [4.68, 9.498, 2.378], [9.121, 10.102, 8.211], [2.329, 10.307, 0.34], [6.976, 3.713, 8.947], [5.028, 1.991, 7.182], [0.225, 0.804, 7.282], [9.899, 7.867, 6.978], [3.995, 5.227, 2.381], [2.828, 9.495, 4.412], [2.385, 3.01, 2.512], [6.263, 5.835, 7.069], [4.855, 4.842, 10.999], [0.607, 7.855, 11.684], [0.456, 4.841, 8.388], [0.727, 1.107, 4.541], [2.973, 2.752, 5.241], [6.709, 9.979, 0.427], [11.359, 10.967, 9.54], [4.085, 4.435, 7.842], [2.662, 0.154, 5.922], [9.438, 9.166, 4.508], [8.71, 11.34, 2.333], [3.289, 0.343, 3.319], [11.635, 9.767, 7.392], [8.9, 11.078, 11.16], [2.018, 1.163, 0.945], [9.338, 2.128, 11.33], [0.988, 10.939, 2.497], [8.095, 8.54, 2.319], [2.32, 6.29, 6.713], [2.123, 4.879, 0.311], [9.687, 1.04, 8.923], [11.577, 0.065, 0.288], [6.963, 8.567, 8.493], [0.028, 3.856, 1.645], [8.067, 4.872, 11.476]], "Si": [[1.285, 11.418, 0.994], [4.856, 3.213, 10.976], [3.965, 2.821, 8.088], [0.159, 9.506, 8.999]], "Ta": [[8.54, 10.013, 1.159], [1.457, 3.191, 0.718], [4.914, 10.226, 0.749], [7.702, 4.901, 7.675], [3.83, 1.642, 2.081], [2.327, 8.459, 11.215], [10.401, 7.549, 11.525], [10.363, 11.546, 7.625], [8.997, 4.19, 4.252], [10.895, 8.794, 5.583], [8.009, 3.317, 10.58], [11.219, 4.253, 9.779], [5.672, 8.834, 7.013], [8.916, 8.272, 8.643], [3.812, 5.923, 0.663], [7.804, 8.001, 4.191], [3.366, 4.078, 3.972], [10.216, 0.505, 10.73], [4.134, 6.058, 6.858], [1.84, 11.022, 4.275], [1.402, 1.898, 6.239]]}}, "run_times": ["melt and quench on the learned potential PET-MAD-S 1.6 (with VASP's single points, to correct its pressure), 6 runs (97 to 103 atoms): 6,307 to 8,198 s each on 4 vCPUs (AMD EPYC).", "r²SCAN+rVV10 relaxation in VASP, 6 runs (97 to 103 atoms): 605 to 1,635 s each on 16 vCPUs (AMD EPYC, Intel Xeon).", "r²SCAN response to a field in VASP, 4 runs (97 to 103 atoms): 1,837 to 3,498 s each on 16 vCPUs (AMD EPYC).", "r²SCAN response to a field in VASP (again, by damped steps, as the Born charges had missed their sum rule), 4 runs (97 to 103 atoms): 3,624 to 5,307 s each on 16 vCPUs (AMD EPYC).", "r²SCAN+rVV10 force constants in VASP, 4 runs (97 to 103 atoms): 642 to 916 s each on 16 vCPUs (AMD EPYC).", "r²SCAN+rVV10 elastic constants in VASP, 6 runs (97 to 103 atoms): 935 to 3,358 s each on 16 vCPUs (AMD EPYC).", "HSE06 levels in VASP, 4 runs (97 to 103 atoms): 301 to 456 s each on 16 vCPUs (AMD EPYC).", "r²SCAN optical spectrum in VASP, 4 runs (97 to 103 atoms): 589 to 1,368 s each on 16 vCPUs (AMD EPYC, Intel Xeon)."]}